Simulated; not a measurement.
{"formula": "VCo3", "space_group": "P6_3/mmc", "property": "relaxed structure and ground state", "method": {"name": "rVV10", "program": "VASP 6.6.1", "in_general": "The crystal is relaxed with density functional theory in VASP, a plane-wave PAW code, using rVV10, a nonlocal van der Waals functional, with spin. DFT starts from a learned potential's guess (PET-MAD or PET-OMat) where that lies near the starting structure, and from the starting structure too where the guess goes far. A few collinear magnetic orders are tried wherever a moment survives, and the relaxation keeps the starting symmetry unless such an order lowers it. All this is at 0 K, for perfectly ordered crystals, without zero-point energy, spin–orbit coupling or a Hubbard U. VASP gives the energies, forces and stresses, and our own optimiser moves the atoms and the cell, with the stress corrected for the finite cutoff."}, "structure": {"cell": {"a": 5, "c": 12.191}, "sites": [["V", "2b", 0, 0, 0.25], ["V", "4f", "1/3", "2/3", 0.0888], ["Co", "6h", 0.5043, 0.0086, 0.25], ["Co", "12k", 0.1662, 0.3324, 0.5826]], "relaxed_in": "rVV10", "starting_structure": "a calculated one from the Materials Project", "before_relaxation": {"space_group": "P6_3/mmc", "cell": {"a": 4.924, "c": 12.012}, "sites": [["V", "2b", 0, 0, 0.25], ["V", "4f", "1/3", "2/3", 0.089], ["Co", "6h", 0.5047, 0.0094, 0.25], ["Co", "12k", 0.1662, 0.3324, 0.5825]]}}, "values": {"volume_Å3_per_atom": 11.0, "density_g_per_cm3": 8.6, "formation_energy_eV_per_atom": -0.194, "band_gap_eV": 0.0, "magnetic_order": "none"}, "notes_on_the_results": {"notes": ["Relaxed VCo₃: space group P6_3/mmc, 24 atoms in the primitive cell, 11.00 Å³ per atom, 8.60 g/cm³", "Neighbours: V1 has 12 Co at 2.50 Å [anticuboctahedron]. V2 has 12 Co (3 at 2.46, 6 at 2.50 and 3 at 2.54 Å) [cuboctahedron]. Co1 has 8 Co (2 at 2.44, 4 at 2.49 and 2 at 2.57 Å) and 4 V (2 at 2.46 and 2 at 2.50 Å) [anticuboctahedron]. Co2 has 8 Co (2 at 2.48, 4 at 2.49 and 2 at 2.51 Å) and 4 V (3 at 2.50 and 1 at 2.54 Å) [cuboctahedron]. The shortest V–V distance is 3.49 Å.", "Formation energy: −0.194 eV per atom, from bcc V (space group Im-3m) and ferromagnetic hcp Co (space group P6_3/mmc).", "Magnetism: no moments. No lower state came from starting with parallel or opposed spins.", "Band gap (rVV10): none, so it is a metal. The density of states at the Fermi level, averaged over about 0.1 eV, is 0.73 per eV per atom."]}, "run_times": {"this_calculation": ["VASP, rVV10 single point, 12 runs: from 5.6 min (24 atoms, 147 k-points, light settings) to 68 min (48 atoms, 98 k-points, spin-polarised, light settings) on 32 vCPUs, summing to 3.8 h.", "The learned potential PET-OMat, finite-difference Hessian to precondition DFT's relaxation (24 atoms): 10 s on 4 vCPUs (Intel Xeon).", "VASP, rVV10 relaxation (24 atoms, 108 k-points, 4 steps): 26 min on 32 vCPUs (AMD EPYC).", "VASP, rVV10 single point with band energies (24 atoms, 256 k-points, bands at 72 k-points): 34 min on 32 vCPUs (AMD EPYC).", "Together these used 153 vCPU-hours."]}}